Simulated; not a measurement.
{"formula": "C7H5BiMoO2", "space_group": "C2/c", "property": "electric field gradients and quadrupole couplings", "method": {"name": "r²SCAN+rVV10", "program": "dft", "known_error": "In our tests on 74 crystals, 83 quadrupole couplings of various elements lay typically 10% from the measured ones, and within 25% four times in five, though small ones can be far off."}, "notes": ["The gradients are for atoms at rest. Vzz is the tensor's principal value of largest size. A coupling is the size of eQVzz/h, for the isotope's tabulated quadrupole moment Q (Stone, IAEA, INDC(NDS)-0833, 2021, and for Bi arXiv:2503.19488). A site's number counts its element's sites in the structure's order. The gradients are calculated with harder PAW data than usual, which can change the gradients at elements other than Bi by about a tenth.", "Spin–orbit coupling is left out, which can move the gradients at and beside Bi. In our tests it moved some heavy elements' by next to nothing, and Bi's in Bi₂Se₃ by over half.", "Our tests had no ²H. Where water or a CH₃, NH₃ or NH₄ group turns, a measured coupling is an average, and can be far smaller.", "The remaining notes are on the crystal's structure and ground state.", "With spin–orbit coupling a gap in r²SCAN+rVV10 is usually too narrow, so it needn't be nearer the real one than the gap without."], "caution": "Some of these results are doubtful; see the notes after them.", "values": {"sites": {"Mo": {"Vzz_1e21_V_per_m2": 13.9, "asymmetry": 0.31, "isotope": "95Mo", "quadrupole_coupling_size_MHz": 7.37, "highest_NQR_line_MHz": 2.17}, "H1": {"Vzz_1e21_V_per_m2": 2.89, "asymmetry": 0.05, "isotope": "2H", "quadrupole_coupling_size_MHz": 0.2, "highest_NQR_line_MHz": 0.152}, "H2": {"Vzz_1e21_V_per_m2": 2.89, "asymmetry": 0.05, "isotope": "2H", "quadrupole_coupling_size_MHz": 0.199, "highest_NQR_line_MHz": 0.152}, "H3": {"Vzz_1e21_V_per_m2": 2.83, "asymmetry": 0.04, "isotope": "2H", "quadrupole_coupling_size_MHz": 0.196, "highest_NQR_line_MHz": 0.149}, "H4": {"Vzz_1e21_V_per_m2": 2.91, "asymmetry": 0.06, "isotope": "2H", "quadrupole_coupling_size_MHz": 0.201, "highest_NQR_line_MHz": 0.154}, "H5": {"Vzz_1e21_V_per_m2": 2.83, "asymmetry": 0.04, "isotope": "2H", "quadrupole_coupling_size_MHz": 0.196, "highest_NQR_line_MHz": 0.149}, "C1": {"Vzz_1e21_V_per_m2": -7.09, "asymmetry": 0.11}, "C2": {"Vzz_1e21_V_per_m2": 3.24, "asymmetry": 0.28}, "C3": {"Vzz_1e21_V_per_m2": 3.17, "asymmetry": 0.28}, "C4": {"Vzz_1e21_V_per_m2": 3.22, "asymmetry": 0.28}, "C5": {"Vzz_1e21_V_per_m2": -7.27, "asymmetry": 0.12}, "C6": {"Vzz_1e21_V_per_m2": 3.27, "asymmetry": 0.29}, "C7": {"Vzz_1e21_V_per_m2": 2.94, "asymmetry": 0.37}, "Bi": {"Vzz_1e21_V_per_m2": 55.4, "asymmetry": 0.88, "Vzz_axis": "at 81° to its shortest bond (to Mo)", "isotope": "209Bi", "quadrupole_coupling_size_MHz": 565, "highest_NQR_line_MHz": 87.9}, "O1": {"Vzz_1e21_V_per_m2": -1.23, "asymmetry": 0.43, "isotope": "17O", "quadrupole_coupling_size_MHz": 0.764, "highest_NQR_line_MHz": 0.222}, "O2": {"Vzz_1e21_V_per_m2": -1.16, "asymmetry": 0.88, "isotope": "17O", "quadrupole_coupling_size_MHz": 0.718, "highest_NQR_line_MHz": 0.194}}}, "structure": {"cell": {"a": 16.335, "b": 7.621, "c": 14.387, "beta": 116.43}, "sites": [["Mo", "8f", 0.1072, 0.2185, 0.3108], ["H", "8f", 0.0299, 0.4631, 0.6606], ["H", "8f", 0.1149, 0.2924, 0.1012], ["H", "8f", 0.1346, 0.3935, 0.8631], ["H", "8f", 0.2148, 0.0946, 0.5717], ["H", "8f", 0.2282, 0.2935, 0.7325], ["C", "8f", 0.0882, 0.2787, 0.4324], ["C", "8f", 0.0936, 0.474, 0.21], ["C", "8f", 0.1383, 0.3433, 0.1788], ["C", "8f", 0.1489, 0.4891, 0.8167], ["C", "8f", 0.1899, 0.0261, 0.3872], ["C", "8f", 0.2218, 0.3003, 0.2662], ["C", "8f", 0.2289, 0.4049, 0.3516], ["Bi", "8f", 0.0121, 0.0433, 0.6574], ["O", "8f", 0.0826, 0.3321, 0.5052], ["O", "8f", 0.2437, 0.0799, 0.933]], "relaxed_in": "r²SCAN+rVV10", "starting_structure": "a measured one from the Crystallography Open Database"}, "ground_state": {"method": "r²SCAN+rVV10", "program": "dft", "energy_above_hull_meV_per_atom": 313, "magnetic_order": "none"}, "notes_on_the_results": {"notes": ["By Löwdin's projections, Bi's p orbital along the axis of Vzz holds 0.86 electrons, and the two across it 1.10 each on average. These counts move charge from anions to cations, so they compare only between sites with like neighbours, and to about 0.03 electron. In our tests such counts followed large changes of a gradient, but not always those of about 10%.", "Where the asymmetry is near 1, Vzz's sign and axis say little.", "The remaining notes are on the crystal's structure and ground state.", "The ground state's band edges weren't searched for again with spin–orbit coupling, so its gap with that may be too wide.", "In our tests on crystals of molecules, so narrow a gap in r²SCAN+rVV10 was typically 25 to 40% narrower than HSE06's."]}, "run_times": {"this_property": ["r²SCAN+rVV10 single point with electric field gradients (64 atoms, 60 k-points, 800 eV cutoff): 1.9 min on 16 vCPUs (Intel Xeon).", "r²SCAN+rVV10 single point (64 atoms, 60 k-points): 53 s on 16 vCPUs (Intel Xeon).", "Together these used 45 vCPU-minutes."]}}